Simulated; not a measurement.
{"formula": "SrCl2·6H2O", "space_group": "P321", "property": "phonon spectrum", "method": {"name": "harmonic phonons by finite displacements in r²SCAN+rVV10", "program": "The DFT code for the forces and phonopy 4.13 for the dynamical matrices, with our own scripts for the force constants, their interpolation and the sums", "known_error": "In our tests of r²SCAN on insulators without moments, the highest optical frequency at Γ, without any longitudinal shift, was typically 1.3% from the measured one (91 crystals) and the entropy at 298 K 1.2% (62), with nine in ten within about 6 and 4%, but one soft polar mode was 30% too low. Those tests had phonopy's usual interpolation, and not this one, which hasn't been tested against measurement. It's least sure for the softest sound waves, which it can make too stiff or too soft, and so for the displacements, above all in layers, chains or molecules."}, "notes": ["The force constants are from frozen waves at 4 distinct wavevectors, on a superlattice that is at least 8 Å across.", "The LO–TO splitting is from Born charges and ε∞ found by perturbation theory with r²SCAN.", "The optical frequencies at Γ are without the shift of the longitudinal modes.", "The sums over the modes are given whether or not the crystal survives to each temperature, and leave out anharmonicity and thermal expansion.", "An instability between the calculated wavevectors could be missed, as could a weak one to a uniform strain.", "The Debye temperature is that of a Debye spectrum with the same mean frequency, and can lie far from the usual one, which rests on the sound waves.", "The remaining notes are on the crystal's structure and ground state.", "The gap in r²SCAN+rVV10 is typically 20 to 30% too narrow, by our tests."], "caution": "Some of these results are doubtful; see the notes after them.", "structure": {"cell": {"a": 7.886, "c": 4.013}, "sites": [["Sr", "1a", 0, 0, 0], ["O", "3e", 0.3245, 0, 0], ["O", "3f", 0.7768, 0, 0.5], ["H", "6g", 0.0981, 0.4472, 0.0998], ["H", "6g", 0.1129, 0.7576, 0.5185], ["Cl", "2d", "1/3", "2/3", 0.4273]], "relaxed_in": "r²SCAN+rVV10", "starting_structure": "a measured one from the Crystallography Open Database"}, "values": {"has_imaginary_modes": false, "highest_frequency_cm-1": 3679, "optical_frequencies_at_gamma_cm-1": [75, 97, 98, 98, 111, 120, 120, 125, 125, 178, 180, 180, 201, 201, 204, 232, 232, 241, 249, 253, 253, 272, 290, 290, 393, 393, 432, 436, 436, 448, 470, 533, 533, 544, 548, 548, 669, 669, 674, 693, 693, 703, 1610, 1621, 1621, 1646, 1648, 1648, 3493, 3493, 3505, 3518, 3518, 3539, 3545, 3545, 3578, 3592, 3592, 3666], "highest_longitudinal_frequency_at_gamma_cm-1": 3679, "frequencies_at_zone_boundary_cm-1": {"M": [39, 43, 70, 76, 77, 85, 99, 114, 120, 128, 141, 144, 174, 178, 180, 191, 195, 206, 228, 233, 243, 244, 245, 250, 288, 290, 297, 393, 405, 414, 444, 444, 460, 460, 527, 530, 545, 557, 563, 659, 665, 678, 696, 704, 704, 1609, 1618, 1629, 1642, 1651, 1655, 3495, 3495, 3508, 3517, 3532, 3538, 3548, 3557, 3569, 3592, 3639, 3658], "L": [70, 78, 78, 83, 85, 93, 107, 110, 117, 123, 129, 144, 173, 175, 180, 195, 203, 208, 217, 232, 234, 242, 243, 269, 269, 275, 276, 388, 415, 430, 453, 485, 494, 501, 503, 510, 510, 546, 564, 682, 689, 701, 728, 755, 760, 1615, 1618, 1630, 1640, 1641, 1645, 3489, 3493, 3495, 3517, 3523, 3524, 3540, 3550, 3565, 3593, 3624, 3634], "A": [75, 75, 81, 90, 90, 106, 106, 108, 119, 120, 120, 146, 167, 167, 181, 197, 197, 209, 212, 237, 237, 249, 249, 270, 270, 270, 276, 406, 406, 437, 448, 448, 480, 501, 501, 509, 553, 553, 567, 684, 684, 705, 748, 748, 753, 1613, 1613, 1626, 1632, 1649, 1649, 3489, 3489, 3506, 3518, 3518, 3523, 3538, 3538, 3593, 3593, 3602, 3641]}, "dispersion_cm-1": {"(ζ, 0, 0)": {"ζ = 0": [0, 0, 0, 75, 97, 98, 106, 111, 120, 120, 125, 138, 178, 180, 180, 201, 204, 214, 232, 233, 241, 249, 253, 259, 272, 290, 290, 393, 400, 432, 436, 439, 448, 470, 533, 533, 544, 548, 568, 669, 674, 679, 693, 696, 703, 1610, 1621, 1628, 1646, 1648, 1648, 3493, 3497, 3505, 3518, 3539, 3539, 3545, 3555, 3578, 3592, 3629, 3666], "ζ = 1/4*": [25, 29, 53, 73, 88, 92, 99, 114, 120, 122, 134, 143, 177, 179, 180, 198, 203, 205, 230, 232, 242, 248, 250, 251, 281, 291, 293, 393, 402, 421, 441, 446, 449, 467, 530, 531, 546, 550, 566, 665, 667, 679, 695, 700, 704, 1609, 1620, 1628, 1645, 1649, 1652, 3493, 3496, 3506, 3518, 3535, 3538, 3547, 3556, 3574, 3592, 3633, 3663], "ζ = 1/2": [39, 43, 70, 76, 77, 85, 99, 114, 120, 128, 141, 144, 174, 178, 180, 191, 195, 206, 228, 233, 243, 244, 245, 250, 288, 290, 297, 393, 405, 414, 444, 444, 460, 460, 527, 530, 545, 557, 563, 659, 665, 678, 696, 704, 704, 1609, 1618, 1629, 1642, 1651, 1655, 3495, 3495, 3508, 3517, 3532, 3538, 3548, 3557, 3569, 3592, 3639, 3658]}, "(ζ, ζ, 0)": {"ζ = 0": [0, 0, 0, 75, 97, 98, 106, 111, 120, 120, 125, 138, 178, 180, 180, 201, 204, 214, 232, 233, 241, 249, 253, 259, 272, 290, 290, 393, 400, 432, 436, 439, 448, 470, 533, 533, 544, 548, 568, 669, 674, 679, 693, 696, 703, 1610, 1621, 1628, 1646, 1648, 1648, 3493, 3497, 3505, 3518, 3539, 3539, 3545, 3555, 3578, 3592, 3629, 3666], "ζ = 1/3*": [46, 59, 59, 76, 76, 79, 109, 109, 119, 136, 136, 146, 173, 179, 179, 192, 192, 206, 230, 230, 243, 243, 243, 248, 291, 294, 294, 395, 408, 408, 444, 450, 459, 459, 530, 530, 539, 561, 561, 657, 671, 671, 699, 703, 703, 1612, 1612, 1632, 1644, 1644, 1659, 3494, 3494, 3508, 3520, 3533, 3533, 3553, 3553, 3568, 3592, 3649, 3649], "ζ = 1/2": [39, 43, 70, 76, 77, 85, 99, 114, 120, 128, 141, 144, 174, 178, 180, 191, 195, 206, 228, 233, 243, 244, 245, 250, 288, 290, 297, 393, 405, 414, 444, 444, 460, 460, 527, 530, 545, 557, 563, 659, 665, 678, 696, 704, 704, 1609, 1618, 1629, 1642, 1651, 1655, 3495, 3495, 3508, 3517, 3532, 3538, 3548, 3557, 3569, 3592, 3639, 3658]}, "(0, 0, ζ)": {"ζ = 0": [0, 0, 0, 84, 97, 98, 98, 120, 120, 125, 125, 127, 179, 180, 180, 201, 201, 206, 232, 232, 249, 249, 253, 253, 272, 290, 290, 393, 393, 436, 436, 446, 470, 531, 533, 533, 548, 548, 604, 669, 669, 674, 693, 693, 740, 1610, 1621, 1621, 1646, 1648, 1648, 3493, 3493, 3505, 3518, 3518, 3545, 3545, 3547, 3578, 3592, 3592, 3679], "ζ = 1/4*": [47, 52, 74, 90, 98, 104, 107, 108, 111, 120, 125, 136, 169, 180, 187, 194, 196, 199, 235, 236, 240, 247, 251, 264, 270, 273, 283, 402, 404, 432, 440, 442, 467, 525, 530, 531, 539, 553, 583, 657, 683, 689, 715, 736, 748, 1613, 1616, 1624, 1642, 1642, 1653, 3490, 3491, 3505, 3517, 3518, 3535, 3540, 3542, 3588, 3592, 3592, 3661], "ζ = 1/2": [75, 75, 81, 90, 90, 106, 106, 108, 119, 120, 120, 146, 167, 167, 181, 197, 197, 209, 212, 237, 237, 249, 249, 270, 270, 270, 276, 406, 406, 437, 448, 448, 480, 501, 501, 509, 553, 553, 567, 684, 684, 705, 748, 748, 753, 1613, 1613, 1626, 1632, 1649, 1649, 3489, 3489, 3506, 3518, 3518, 3523, 3538, 3538, 3593, 3593, 3602, 3641]}}, "density_of_states": {"bin_width_cm-1": 200, "percent_of_modes": [26, 17, 18, 10, 0, 0, 0, 0, 10, 0, 0, 0, 0, 0, 0, 0, 0, 16, 3]}, "mean_frequency_cm-1": 1063, "mean_frequency_by_element_cm-1": {"Sr": 133, "O": 370, "H": 1644, "Cl": 129}, "debye_temperature_of_the_mean_frequency_K": 2040, "widest_gap_cm-1": 1830, "branch_groups": [{"branches": 12, "range_cm-1": [0, 146], "kinetic_energy_percent": {"Cl": 40, "O": 37, "Sr": 19}}, {"branches": 15, "range_cm-1": [167, 297], "kinetic_energy_percent": {"O": 77, "H": 11}}, {"branches": 12, "range_cm-1": [386, 604], "kinetic_energy_percent": {"H": 94}}, {"branches": 6, "range_cm-1": [654, 760], "kinetic_energy_percent": {"H": 96}}, {"branches": 6, "range_cm-1": [1609, 1659], "kinetic_energy_percent": {"H": 93}}, {"branches": 3, "range_cm-1": [3489, 3508], "kinetic_energy_percent": {"H": 96}}, {"branches": 9, "range_cm-1": [3517, 3679], "kinetic_energy_percent": {"H": 94}}], "zero_point_energy_meV_per_atom": 197.8, "vibrational_free_energy_meV_per_atom": {"50 K": 198, "100 K": 196, "200 K": 187, "298 K": 173, "600 K": 103, "1000 K": -32}, "vibrational_entropy_J_per_K_mol_atoms": {"50 K": 1.5, "100 K": 4.9, "200 K": 11.3, "298 K": 16.4, "600 K": 27.6, "1000 K": 37.0}, "isochoric_heat_capacity_J_per_K_mol_atoms": {"50 K": 3.0, "100 K": 6.9, "200 K": 11.6, "298 K": 14.1, "600 K": 17.5, "1000 K": 19.7}, "isochoric_specific_heat_at_298_K_J_per_g_K": 1.11, "mean_on_site_force_constant_N_per_m": {"Sr": 130, "O": 561, "H": 269, "Cl": 45}, "rms_displacement_along_one_axis_at_298_K_Å": {"Sr": 0.12, "O": 0.155, "H": 0.208, "Cl": 0.154}, "rms_displacement_along_one_axis_at_0_K_Å": {"Sr": 0.046, "O": 0.078, "H": 0.154, "Cl": 0.068}, "rms_displacement_by_axis_at_298_K_Å": {"Sr": {"c": 0.107, "perpendicular to c": 0.126}, "O": {"c": 0.172, "perpendicular to c": 0.146}, "H": {"c": 0.233, "perpendicular to c": 0.195}, "Cl": {"c": 0.172, "perpendicular to c": 0.144}}}, "measured": ["Measured: standard entropy 93.4 cal/(mol K) for SrCl2(H2O)6 (298 K).", "Measured: standard entropy 18.61 J/(K·mol of atoms) (298 K).", "Measured: standard entropy 390.8 J/(mol K) for SrCl2(H2O)6 (298 K)."], "ground_state": {"method": "r²SCAN+rVV10", "program": "dft", "energy_above_hull_meV_per_atom": 0, "magnetic_order": "none"}, "notes_on_the_results": {"notes": ["For the interpolation, each force constant, apart from the dipoles' part, which is summed by Ewald's method, is shared among its pair's periodic images, with weights that fall as the seventh power of their distance, and the shares are then adjusted to meet Born and Huang's conditions of rotational invariance and zero stress. That leaves the modes at the superlattice's own wavevectors as they were calculated.", "The zone's boundary is listed only where a wave doubles the cell. The softest mode there has 47% of its kinetic energy on Sr, 33% on O and 17% on Cl, and moves the atoms mostly perpendicular to c.", "The displacements are rough, since they rest on long waves that slide layers, chains or molecules past one another.", "The dispersion's lines are in the reciprocal axes of the conventional cell, and run from Γ up to the wave that doubles the primitive cell. A point with * is interpolated, which is least sure for the lowest branches, and can make a real mode imaginary, or an imaginary one real. At ζ = 0 the longitudinal modes have their shift for that direction. On a superlattice under 10 Å across, a low mode with * can be off by half or more, as one was in our test of HfVGe."]}, "run_times": {"this_property": ["r²SCAN+rVV10 single point (21 atoms, 72 k-points): 12 s on 4 vCPUs (AMD EPYC).", "r²SCAN+rVV10 single point, 100 runs: from 6 s (21 atoms, 72 k-points) to 18 s (42 atoms, 36 k-points) on 16 vCPUs, summing to 21 min.", "r²SCAN DFPT permittivity and Born charges with their ground state (21 atoms, 45 k-points, further k-points of its own for the field's response): 10 s on 16 vCPUs (AMD EPYC).", "phonopy, phonon spectrum and thermal properties from given force constants (21 atoms): 19 s on 4 vCPUs (Intel Xeon).", "phonopy, phonon spectrum and thermal properties from given force constants (21 atoms): 62 s on 1 vCPU (Intel Xeon).", "phonopy, phonon density of states from given force constants (21 atoms): 23 s on 1 vCPU (Intel Xeon).", "phonopy, phonon dispersion from given force constants (21 atoms): 1 s on 1 vCPU (Intel Xeon).", "Together these used 5.6 vCPU-hours."]}}